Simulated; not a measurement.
{"formula": "La2MnPt3Si4", "space_group": "P-4m2", "property": "altermagnetism and spin splitting", "method": {"name": "r²SCAN", "program": "dft", "known_error": "Its classing of a given order agreed with a second analysis for all 137 antiferromagnets in our tests, so it is as sure as the calculated order and structure."}, "notes": ["In the calculated order, spins are opposed in half of the Mn–Mn pairs at 4.24 Å and in all at 5.99 Å. The real crystal's pattern can be another.", "The values leave out spin–orbit coupling.", "The remaining notes are on the crystal's structure and ground state.", "r²SCAN can give a metal moments that are too large, or that the real one lacks, and can choose the wrong order."], "caution": "The crystal's structure or ground state is in some doubt; see the notes after the results.", "structure": {"cell": {"a": 4.238, "c": 10.215}, "sites": [["La", "2g", 0, 0.5, 0.2553], ["Mn", "1a", 0, 0, 0], ["Pt", "1b", 0.5, 0.5, 0], ["Pt", "2g", 0, 0.5, 0.6182], ["Si", "1c", 0.5, 0.5, 0.5], ["Si", "1d", 0, 0, 0.5], ["Si", "2g", 0, 0.5, 0.8627]], "relaxed_in": "r²SCAN", "starting_structure": "a calculated one from the Alexandria database"}, "values": {"is_altermagnet": false, "largest_spin_moment_within_a_sphere_μB": 3.63}, "ground_state": {"method": "r²SCAN", "program": "dft", "energy_above_hull_meV_per_atom": 0, "magnetic_order": "antiferromagnetic"}, "notes_on_the_results": {"notes": ["It isn't an altermagnet, since a translation takes one spin's atoms to the other's, which makes the two spins' bands the same at every k-point. None of the orders that were searched is one.", "The remaining notes are on the crystal's structure and ground state.", "In its magnetic order, a distortion shifts atoms by up to 0.01 Å, which is averaged out in the structure that is given."]}}